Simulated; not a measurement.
{"series": "Core levels after adsorption of EtCOOH on Si(100)", "what_changes": "how the surface is ended", "about": "These values are gathered from the members' own records, and the series may have further members that aren't given here. A pair of members is compared in the methods that have both. The methods disagree on it if two put it in opposite orders, each by more than any stated margin, and it's otherwise too close to tell if one is within that margin. Signs are counted likewise. A percentage is null where the mean size is within the margin. Agreement between methods doesn't show that they're right.", "quantities": [{"quantity": "O 1s binding energy from the clean face's vacuum level, in eV", "methods_and_checks": ["Plane-wave PAW DFT in VASP 6.6.1, as the difference of total energies with and without a core hole, corrected on a surface for the hole's periodic images. Each functional takes the same structure, which r²SCAN+rVV10 in our DFT code relaxed, mostly from a learned potential's proposal. Each element's binding energies are tied to one measured line, so the functionals' agreement on their size shows little, and it's their changes between members that test them. The runs have a frozen core, and on our test molecules r²SCAN's 2p shifts of Al, Si, P and S were on average 6 to 7% larger than all-electron PySCF's, by up to 0.6 eV, and some metals' were off by as large a share or more. A small shift whose initial- and final-state parts nearly cancel can be off by a larger one. A member with unlike atoms of an element gives the sort that its note names. Unless the quantity names an element, that atom can be of another element from one member to the next, as the one that binds comes first. Outside metals each face has its own zero, its vacuum level, so a change of binding energy between faces includes that of their potentials, and spectra wouldn't show it as it stands. Members can differ in their site and coverage, and their own records have the known errors."], "members": [{"member": "bare Si(100), with buckled dimers (p(2×2))", "note": "1s of O in EtCOOH, bonded to C, and to Si of the surface", "r²SCAN": 536.13, "HSE06": 536.04, "PBEsol": 536.22}, {"member": "Si(100)-(2×1), with one OH and one H on each dimer, and every OH on the same side of the row", "note": "1s of O in EtCOOH (which has no bond to the surface), bonded to C", "r²SCAN": 536.59, "HSE06": 536.57, "PBEsol": 536.61}], "agreement": {"margin": 0.1, "all methods": {"on_each_member's_sign": {"agree": 2, "disagree": 0}, "on_each_pair's_order": {"agree": 1, "disagree": 0}}, "HSE06 against r²SCAN": {"on_each_member's_sign": {"agree": 2, "disagree": 0}, "on_each_pair's_order": {"agree": 1, "disagree": 0}, "mean_difference": -0.055, "mean_absolute_difference_as_percent_of_the_mean_size": 0.0, "mean_absolute_difference_in_changes_between_members_as_percent_of_their_mean_size": 15.2}, "PBEsol against r²SCAN": {"on_each_member's_sign": {"agree": 2, "disagree": 0}, "on_each_pair's_order": {"agree": 1, "disagree": 0}, "mean_difference": 0.055, "mean_absolute_difference_as_percent_of_the_mean_size": 0.0, "mean_absolute_difference_in_changes_between_members_as_percent_of_their_mean_size": 15.2}}}, {"quantity": "shift from free EtCOOH's O bonded to C, in eV", "methods_and_checks": ["Plane-wave PAW DFT in VASP 6.6.1, as the difference of total energies with and without a core hole, corrected on a surface for the hole's periodic images. Each functional takes the same structure, which r²SCAN+rVV10 in our DFT code relaxed, mostly from a learned potential's proposal. Each element's binding energies are tied to one measured line, so the functionals' agreement on their size shows little, and it's their changes between members that test them. The runs have a frozen core, and on our test molecules r²SCAN's 2p shifts of Al, Si, P and S were on average 6 to 7% larger than all-electron PySCF's, by up to 0.6 eV, and some metals' were off by as large a share or more. A small shift whose initial- and final-state parts nearly cancel can be off by a larger one. A member with unlike atoms of an element gives the sort that its note names. Unless the quantity names an element, that atom can be of another element from one member to the next, as the one that binds comes first. Outside metals each face has its own zero, its vacuum level, so a change of binding energy between faces includes that of their potentials, and spectra wouldn't show it as it stands. Members can differ in their site and coverage, and their own records have the known errors."], "members": [{"member": "bare Si(100), with buckled dimers (p(2×2))", "note": "1s of O in EtCOOH, bonded to C, and to Si of the surface; counted from free EtCOOH's O bonded to C", "HSE06": -2.02, "PBEsol": -1.91}, {"member": "Si(100)-(2×1), with one OH and one H on each dimer, and every OH on the same side of the row", "note": "1s of O in EtCOOH (which has no bond to the surface), bonded to C; counted from free EtCOOH's O bonded to C", "r²SCAN": -1.47, "HSE06": -1.49, "PBEsol": -1.52}]}, {"quantity": "C 1s binding energy from the clean face's vacuum level, in eV", "methods_and_checks": ["Plane-wave PAW DFT in VASP 6.6.1, as the difference of total energies with and without a core hole, corrected on a surface for the hole's periodic images. Each functional takes the same structure, which r²SCAN+rVV10 in our DFT code relaxed, mostly from a learned potential's proposal. Each element's binding energies are tied to one measured line, so the functionals' agreement on their size shows little, and it's their changes between members that test them. The runs have a frozen core, and on our test molecules r²SCAN's 2p shifts of Al, Si, P and S were on average 6 to 7% larger than all-electron PySCF's, by up to 0.6 eV, and some metals' were off by as large a share or more. A small shift whose initial- and final-state parts nearly cancel can be off by a larger one. A member with unlike atoms of an element gives the sort that its note names. Unless the quantity names an element, that atom can be of another element from one member to the next, as the one that binds comes first. Outside metals each face has its own zero, its vacuum level, so a change of binding energy between faces includes that of their potentials, and spectra wouldn't show it as it stands. Members can differ in their site and coverage, and their own records have the known errors."], "members": [{"member": "bare Si(100), with buckled dimers (p(2×2))", "note": "1s of C in EtCOOH, bonded to 2 O and C, and to Si of the surface", "r²SCAN": 291.61, "HSE06": 291.65, "PBEsol": 291.65}, {"member": "Si(100)-(2×1), with one OH and one H on each dimer, and every OH on the same side of the row", "note": "1s of C in EtCOOH (which has no bond to the surface), bonded to 2 O and C; its own record has a doubt. Its energy was slow to settle, probably as electrons drifted into a level that the hole pulls down, so every functional's value may include some or all of that transfer. Its values, but for PBEsol's, are from a second start, which stops sooner, with less transfer of electrons, and where a transfer is real the first may be the better.", "HSE06": 293.71, "PBEsol": 293.34}]}, {"quantity": "shift from free EtCOOH's C bonded to 2 O and C, in eV", "methods_and_checks": ["Plane-wave PAW DFT in VASP 6.6.1, as the difference of total energies with and without a core hole, corrected on a surface for the hole's periodic images. Each functional takes the same structure, which r²SCAN+rVV10 in our DFT code relaxed, mostly from a learned potential's proposal. Each element's binding energies are tied to one measured line, so the functionals' agreement on their size shows little, and it's their changes between members that test them. The runs have a frozen core, and on our test molecules r²SCAN's 2p shifts of Al, Si, P and S were on average 6 to 7% larger than all-electron PySCF's, by up to 0.6 eV, and some metals' were off by as large a share or more. A small shift whose initial- and final-state parts nearly cancel can be off by a larger one. A member with unlike atoms of an element gives the sort that its note names. Unless the quantity names an element, that atom can be of another element from one member to the next, as the one that binds comes first. Outside metals each face has its own zero, its vacuum level, so a change of binding energy between faces includes that of their potentials, and spectra wouldn't show it as it stands. Members can differ in their site and coverage, and their own records have the known errors."], "members": [{"member": "bare Si(100), with buckled dimers (p(2×2))", "note": "1s of C in EtCOOH, bonded to 2 O and C, and to Si of the surface; counted from free EtCOOH's C bonded to 2 O and C", "r²SCAN": -3.36, "HSE06": -3.55, "PBEsol": -3.22}, {"member": "Si(100)-(2×1), with one OH and one H on each dimer, and every OH on the same side of the row", "note": "1s of C in EtCOOH (which has no bond to the surface), bonded to 2 O and C; counted from free EtCOOH's C bonded to 2 O and C; its own record has a doubt. Its energy was slow to settle, probably as electrons drifted into a level that the hole pulls down, so every functional's value may include some or all of that transfer. Its values, but for PBEsol's, are from a second start, which stops sooner, with less transfer of electrons, and where a transfer is real the first may be the better.", "HSE06": -1.48, "PBEsol": -1.53}]}, {"quantity": "shift from free EtCOOH's O bonded to H and C, in eV", "methods_and_checks": ["Plane-wave PAW DFT in VASP 6.6.1, as the difference of total energies with and without a core hole, corrected on a surface for the hole's periodic images. Each functional takes the same structure, which r²SCAN+rVV10 in our DFT code relaxed, mostly from a learned potential's proposal. Each element's binding energies are tied to one measured line, so the functionals' agreement on their size shows little, and it's their changes between members that test them. The runs have a frozen core, and on our test molecules r²SCAN's 2p shifts of Al, Si, P and S were on average 6 to 7% larger than all-electron PySCF's, by up to 0.6 eV, and some metals' were off by as large a share or more. A small shift whose initial- and final-state parts nearly cancel can be off by a larger one. A member with unlike atoms of an element gives the sort that its note names. Unless the quantity names an element, that atom can be of another element from one member to the next, as the one that binds comes first. Outside metals each face has its own zero, its vacuum level, so a change of binding energy between faces includes that of their potentials, and spectra wouldn't show it as it stands. Members can differ in their site and coverage, and their own records have the known errors."], "members": [{"member": "bare Si(100), with buckled dimers (p(2×2))", "note": "1s of O in EtCOOH, bonded to H and C; counted from free EtCOOH's O bonded to H and C", "r²SCAN": -2.79, "HSE06": -2.89, "PBEsol": -2.8}, {"member": "Si(100)-(2×1), with one OH and one H on each dimer, and every OH on the same side of the row", "note": "1s of O in EtCOOH (which has no bond to the surface), bonded to H and C; counted from free EtCOOH's O bonded to H and C", "r²SCAN": -1.94, "HSE06": -1.94, "PBEsol": -1.99}], "agreement": {"margin": 0.1, "all methods": {"on_each_member's_sign": {"agree": 2, "disagree": 0}, "on_each_pair's_order": {"agree": 1, "disagree": 0}}, "HSE06 against r²SCAN": {"on_each_member's_sign": {"agree": 2, "disagree": 0}, "on_each_pair's_order": {"agree": 1, "disagree": 0}, "mean_difference": -0.05, "mean_absolute_difference_as_percent_of_the_mean_size": 2.1, "mean_absolute_difference_in_changes_between_members_as_percent_of_their_mean_size": 11.8}, "PBEsol against r²SCAN": {"on_each_member's_sign": {"agree": 2, "disagree": 0}, "on_each_pair's_order": {"agree": 1, "disagree": 0}, "mean_difference": -0.03, "mean_absolute_difference_as_percent_of_the_mean_size": 1.3, "mean_absolute_difference_in_changes_between_members_as_percent_of_their_mean_size": 4.7}}}, {"quantity": "shift from free EtCOOH's C bonded to 2 H and 2 C, in eV", "methods_and_checks": ["Plane-wave PAW DFT in VASP 6.6.1, as the difference of total energies with and without a core hole, corrected on a surface for the hole's periodic images. Each functional takes the same structure, which r²SCAN+rVV10 in our DFT code relaxed, mostly from a learned potential's proposal. Each element's binding energies are tied to one measured line, so the functionals' agreement on their size shows little, and it's their changes between members that test them. The runs have a frozen core, and on our test molecules r²SCAN's 2p shifts of Al, Si, P and S were on average 6 to 7% larger than all-electron PySCF's, by up to 0.6 eV, and some metals' were off by as large a share or more. A small shift whose initial- and final-state parts nearly cancel can be off by a larger one. A member with unlike atoms of an element gives the sort that its note names. Unless the quantity names an element, that atom can be of another element from one member to the next, as the one that binds comes first. Outside metals each face has its own zero, its vacuum level, so a change of binding energy between faces includes that of their potentials, and spectra wouldn't show it as it stands. Members can differ in their site and coverage, and their own records have the known errors."], "members": [{"member": "bare Si(100), with buckled dimers (p(2×2))", "note": "1s of C in EtCOOH, bonded to 2 H and 2 C; counted from free EtCOOH's C bonded to 2 H and 2 C", "r²SCAN": -1.94, "HSE06": -2.01, "PBEsol": -1.94}, {"member": "Si(100)-(2×1), with one OH and one H on each dimer, and every OH on the same side of the row", "note": "1s of C in EtCOOH (which has no bond to the surface), bonded to 2 H and 2 C; counted from free EtCOOH's C bonded to 2 H and 2 C", "r²SCAN": -1.22, "HSE06": -1.19, "PBEsol": -1.27}], "agreement": {"margin": 0.1, "all methods": {"on_each_member's_sign": {"agree": 2, "disagree": 0}, "on_each_pair's_order": {"agree": 1, "disagree": 0}}, "HSE06 against r²SCAN": {"on_each_member's_sign": {"agree": 2, "disagree": 0}, "on_each_pair's_order": {"agree": 1, "disagree": 0}, "mean_difference": -0.02, "mean_absolute_difference_as_percent_of_the_mean_size": 3.2, "mean_absolute_difference_in_changes_between_members_as_percent_of_their_mean_size": 13.9}, "PBEsol against r²SCAN": {"on_each_member's_sign": {"agree": 2, "disagree": 0}, "on_each_pair's_order": {"agree": 1, "disagree": 0}, "mean_difference": -0.025, "mean_absolute_difference_as_percent_of_the_mean_size": 1.6, "mean_absolute_difference_in_changes_between_members_as_percent_of_their_mean_size": 6.9}}}, {"quantity": "shift from free EtCOOH's C bonded to 3 H and C, in eV", "methods_and_checks": ["Plane-wave PAW DFT in VASP 6.6.1, as the difference of total energies with and without a core hole, corrected on a surface for the hole's periodic images. Each functional takes the same structure, which r²SCAN+rVV10 in our DFT code relaxed, mostly from a learned potential's proposal. Each element's binding energies are tied to one measured line, so the functionals' agreement on their size shows little, and it's their changes between members that test them. The runs have a frozen core, and on our test molecules r²SCAN's 2p shifts of Al, Si, P and S were on average 6 to 7% larger than all-electron PySCF's, by up to 0.6 eV, and some metals' were off by as large a share or more. A small shift whose initial- and final-state parts nearly cancel can be off by a larger one. A member with unlike atoms of an element gives the sort that its note names. Unless the quantity names an element, that atom can be of another element from one member to the next, as the one that binds comes first. Outside metals each face has its own zero, its vacuum level, so a change of binding energy between faces includes that of their potentials, and spectra wouldn't show it as it stands. Members can differ in their site and coverage, and their own records have the known errors."], "members": [{"member": "bare Si(100), with buckled dimers (p(2×2))", "note": "1s of C in EtCOOH, bonded to 3 H and C; counted from free EtCOOH's C bonded to 3 H and C", "r²SCAN": -1.32, "HSE06": -1.37, "PBEsol": -1.37}, {"member": "Si(100)-(2×1), with one OH and one H on each dimer, and every OH on the same side of the row", "note": "1s of C in EtCOOH (which has no bond to the surface), bonded to 3 H and C; counted from free EtCOOH's C bonded to 3 H and C", "r²SCAN": -1.02, "HSE06": -1.0, "PBEsol": -1.07}], "agreement": {"margin": 0.1, "all methods": {"on_each_member's_sign": {"agree": 2, "disagree": 0}, "on_each_pair's_order": {"agree": 1, "disagree": 0}}, "HSE06 against r²SCAN": {"on_each_member's_sign": {"agree": 2, "disagree": 0}, "on_each_pair's_order": {"agree": 1, "disagree": 0}, "mean_difference": -0.015, "mean_absolute_difference_as_percent_of_the_mean_size": 3.0, "mean_absolute_difference_in_changes_between_members_as_percent_of_their_mean_size": 23.3}, "PBEsol against r²SCAN": {"on_each_member's_sign": {"agree": 2, "disagree": 0}, "on_each_pair's_order": {"agree": 1, "disagree": 0}, "mean_difference": -0.05, "mean_absolute_difference_as_percent_of_the_mean_size": 4.3, "mean_absolute_difference_in_changes_between_members_as_percent_of_their_mean_size": 0.0}}}]}